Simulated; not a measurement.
{"formula": "Ir5InGa4", "space_group": "P4/mmm", "property": "orbital make-up of the electronic states", "method": {"name": "r²SCAN, with Löwdin's projections of the states", "program": "our DFT code", "known_error": "In our tests on 61 crystals, our DFT code and VASP agreed within 0.05 eV on a centre and 1 point on a share nine times in ten, but another choice of orbitals often changes a share by 10 to 60% of itself, and typically moves a centre by 0.1 eV, or by 0.3 for an early metal's d and 0.7 for a metal's p."}, "notes": ["Our DFT code projects the states on free atoms' orbitals, made orthogonal by Löwdin's method, and our own script averages over energy, so counts and shares are approximate.", "A shell's centre is the mean energy of the middle 80% of its filled states, over all its element's atoms, and its marks are the means around their 10% and 90% points. Its count includes its share of the bonds, so a formally empty shell has one too.", "Energies are from the Fermi level, and states are counted down to −12 eV, or −17 for In 5s, In 5p, Ga 4s and Ga 4p. A shell may have gaps between its marks, so its centre is a mean and needn't be a level. Weight in a distant band can pull a mark far out, and the centre too.", "Densities of states are of both spins, and are converged to about 5%, except beside narrow peaks and in dips. Those at the Fermi level are averaged over about 0.1 eV, so beside a steep edge they take in its tail.", "The rest of the states lies in shells that aren't named, such as most elements' outer s, or in no orbital, as between the atoms. Most metals' empty p shells aren't projected on, so their neighbours' counts and shares take in part of that weight.", "These states are calculated without spin–orbit coupling, which would split In 5p and Ir 5d."], "values": {"filled_shells": {"Ir 5d": {"electrons_per_atom": 8.1, "centre_eV": -3.29, "lower_mark_eV": -6.1, "upper_mark_eV": -1.4}, "In 5s": {"electrons_per_atom": 0.9, "centre_eV": -7.35, "lower_mark_eV": -10.1, "upper_mark_eV": -4.2}, "In 5p": {"electrons_per_atom": 2.1, "centre_eV": -4.71, "lower_mark_eV": -8.9, "upper_mark_eV": -1.4}, "Ga 4s": {"electrons_per_atom": 1.0, "centre_eV": -8.57, "lower_mark_eV": -11.2, "upper_mark_eV": -4.9}, "Ga 4p": {"electrons_per_atom": 2.2, "centre_eV": -5.39, "lower_mark_eV": -9.6, "upper_mark_eV": -2.0}}, "states_at_the_fermi_level_per_eV_per_atom": 0.28, "mean_states_per_eV_per_atom_in_ranges_from_the_fermi_level": {"−1.5 to 0 eV": 0.4, "−0.3 to 0 eV": 0.27, "0 to 0.3 eV": 0.22, "0 to 1.5 eV": 0.41}, "shares_at_the_fermi_level_percent": {"Ir 5d": 69, "Ga 4p": 12, "Ga 4s": 5, "In 5p": 4, "In 5s": 1, "the rest": 9}, "states_at_the_fermi_level_per_eV_per_atom_of_its_element": {"Ir 5d": 0.39, "In 5s": 0.022, "In 5p": 0.12, "Ga 4s": 0.034, "Ga 4p": 0.086}}, "structure": {"cell": {"a": 2.999, "c": 16.063}, "sites": [["Ir", "1a", 0, 0, 0], ["Ir", "2g", 0, 0, 0.1889], ["Ir", "2g", 0, 0, 0.3789], ["In", "1d", 0.5, 0.5, 0.5], ["Ga", "2h", 0.5, 0.5, 0.096], ["Ga", "2h", 0.5, 0.5, 0.2893]], "relaxed_in": "r²SCAN", "starting_structure": "a calculated one from the Alexandria database"}, "ground_state": {"method": "r²SCAN", "program": "our DFT code", "energy_above_hull_meV_per_atom": 7, "magnetic_order": "none"}, "notes_on_the_results": {"notes": ["Within 1.5 eV of the Fermi level the density of states, per eV and atom and averaged over about 0.1 eV, is highest (0.93) at −1.35 eV. Within 1.5 eV of the Fermi level it is lowest (0.19) at +0.30 eV."]}, "run_times": {"this_property": ["Our DFT code, r²SCAN single point with density of states (10 atoms, 432 k-points, 1,936-point k-mesh for the density of states): 21 s on 16 vCPUs (AMD EPYC)."]}}